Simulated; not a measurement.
{"formula": "Na2SiN2", "space_group": "Ibam", "property": "relaxed structure and formation energy", "method": {"name": "r²SCAN", "program": "dft", "known_error": "On compounds other than oxides and halides in our tests, it missed measured formation enthalpies by 0.06 eV per atom and volumes by 1.6% on average. Its competing phases and elements may have used any of our builds. Put on one zero, their energies agreed within 0.13 meV per atom in nine of ten, but about one magnetic run in fifty ended in another state."}, "notes": ["A learned potential took the relaxation's first steps, and DFT finished it. No distortion of lower symmetry was looked for, except any that an order of spins or orbitals brings, so the crystal may be unstable against one.", "The hull is built from a list of measured and predicted phases of these elements, in the same method. Most of those were relaxed by a learned potential and then loosely by DFT, which in a few left the potential's cell as it was.", "The formation energy is relative to bcc Na, diamond Si and N₂ molecules.", "The gap in r²SCAN is typically 20 to 30% too narrow, by our tests."], "structure": {"cell": {"a": 5.472, "b": 9.411, "c": 4.811}, "sites": [["Na", "8j", 0.1161, 0.3433, 0], ["Si", "4a", 0, 0, 0.25], ["N", "8j", 0.1748, 0.0925, 0]], "relaxed_in": "r²SCAN", "before_relaxation": {"source": "a calculated one, made by putting other elements into a structure from the Materials Project or the Crystallography Open Database and relaxing it with the learned potential PET-OMat", "space_group": "Ibam", "cell": {"a": 5.521, "b": 9.543, "c": 4.873}, "sites": [["Na", "8j", 0.1171, 0.3422, 0], ["Si", "4a", 0, 0, 0.25], ["N", "8j", 0.174, 0.0921, 0]]}}, "values": {"formation_energy_eV_per_atom": -0.774, "energy_above_hull_meV_per_atom": 0, "cohesive_energy_eV_per_atom": 4.05, "band_gap_eV": 2.88, "gap_is_direct": false, "least_direct_gap_eV": 3.18, "density_g_per_cm3": 2.74, "volume_Å3_per_atom": 12.39, "magnetic_order": "none", "dimensions_of_bonding": 3, "is_polar": false, "nearest_neighbours_Å": {"Si–N": 1.77, "Na–N": 2.38}, "neighbours": {"Na": "5 N at 2.38 to 2.73 Å and 2 Na at 2.72 Å [1 more N at 3.12 Å]", "Si": "4 N at 1.77 Å and 2 Si at 2.41 Å [SiN₄ tetrahedron, angles 94 to 121°]", "N": "2 Si at 1.77 Å (86° apart) and 5 Na at 2.38 to 2.73 Å"}, "shortest_distances_of_other_pairs_Å": {"Na–Si": 2.83}, "lowest_mixture_of_other_formulas": [{"formula": "NaSi2N3", "space_group": "Cmc2_1", "share_of_atoms": 0.6, "formation_energy_eV_per_atom": -1.218, "structure_is_from": "the Materials Project"}, {"formula": "Na", "share_of_atoms": 0.25}, {"formula": "NaN2", "space_group": "P4/mmm", "share_of_atoms": 0.15, "formation_energy_eV_per_atom": -0.142, "structure_is_from": "OQMD"}], "energy_above_that_mixture_meV_per_atom": -22}, "notes_on_the_results": {"notes": ["Through its 5 N, Na shares edges with 7 Na and 2 Si, and corners with 6 Na (Na–N–Na 84 to 162°) and 6 Si. Through its 4 N, Si shares edges with 4 Na and 2 Si, and corners with 12 Na.", "Another structure of this formula, one from Alexandria in space group Pbcn, is level with the crystal, and has nearly the same volume.", "No moments survive from a start with parallel spins.", "The band gap is indirect, from a point near k = (0.56, 0, 0) to Γ. The least direct gap lies at Γ. Here k is in the reciprocal axes of the conventional cell."]}, "run_times": {"relaxation_and_ground_state": ["The learned potential PET-MAD, first guess at the structure, which DFT may not use (10 atoms): 10 s on 4 vCPUs (Intel Xeon).", "r²SCAN single point, 2 runs (10 atoms): 10 s (300 k-points) and 15 s (75 k-points, spin-polarised) on 4 vCPUs (AMD EPYC).", "r²SCAN relaxation (10 atoms, 75 k-points, 6 steps): 8 s on 4 vCPUs (AMD EPYC).", "r²SCAN single point with band energies, 2 runs (10 atoms, 75 k-points): 7 s (bands at 11 k-points) and 11 s (bands at 96 k-points) on 4 vCPUs (AMD EPYC).", "Together these used 4.1 vCPU-minutes."]}}